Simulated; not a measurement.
{"material": "amorphous Si₇₇La₁₃K₁₀ oxide", "family": "silicate glasses and oxynitrides", "design": {"base": "Si", "second": "La", "second_percent": 13, "third": "K", "third_percent": 10, "fourth": null, "fourth_percent": 0, "nitrogen": 0}, "nominal_atomic_percent": {"K": 3.59, "La": 4.67, "O": 64.09, "Si": 27.65}, "method": "One cell of this glass, which learned potentials quenched from the melt and DFT then relaxed. One cell's values scatter about the glass's. Springs kept the hot anions from pairing. So fast a quench leaves more disorder than a real glass has, and the composition may really crystallise or unmix. VASP then calculated the cells in r²SCAN+rVV10 at one k-point, without spin. A cell counts as relaxed if no force is over 0.15 eV/Å. A learned potential proposes how the ions follow a strain or a field, and directions in which it slides are pinned. That can leave one cell's modulus a fifth too high. The moduli are Voigt's averages, an upper bound. Neighbours are counted within 1.32 times the cation's usual distance to its three nearest anions, and their means are over the cations. The mean bond length averages each kind of bond's median. The formation energy is from the elements' crystals and molecules, whose runs had their own cutoff and k-meshes, with no correction. The electrons' responses are plain r²SCAN's. The spectrum is of independent electrons on a finer mesh, with the empty bands raised by HSE06's shift. Tauc's line is fitted where α is 30,000 to 200,000 per cm, and no gap is given where it ends well below the cells' lowest transitions. The index is at 633 nm, from ε∞ in a finite field, with that spectrum's dispersion.", "check_against_measurements": {"summary": "Against measurements on dense films and bulk glasses of oxides and oxynitrides, this method's mean error, and its root-mean-square error in a change, were: density 1% low and 5% (45 cases); Young's modulus 18% low and 21% (29 cases); index 1% high and 3% (34 cases); dielectric constant κ 3% low and 37% (76 cases); Tauc gap 13% low and 23% (31 cases, and 1 with no value). Over amorphous materials of all sorts, they were 1% high and 2% for 50 bond lengths, and 1% high and 13% for 53 coordination numbers. No formation energy or thermal conductivity was compared.", "properties": {"density": {"bar": "met", "least_change_taken_as_resolved": "12%"}, "Young's modulus": {"bar": "missed, with an error in a change of 21% (23% among films), against a bar of 11% and 64% for predicting no change", "least_change_taken_as_resolved": "26%"}, "refractive index": {"bar": "missed, with an error in a change of 4.1% among films, against a bar of 3.5% and 19% for predicting no change", "least_change_taken_as_resolved": "7%"}, "dielectric constant κ": {"bar": "missed, with an error in a change of 37% (45% among films), against a bar of 15% and 90% for predicting no change", "least_change_taken_as_resolved": "45%"}, "Tauc gap": {"bar": "missed, with an error in a change of 23%, against a bar of 9% and 39% for predicting no change", "least_change_taken_as_resolved": "26%"}, "mean bond length": {"bar": "missed, with an error in a change of 2.7% among films, against a bar of 2% and 22% for predicting no change", "least_change_taken_as_resolved": "4%"}, "mean coordination number": {"bar": "missed, with an error in a change of 13% (15% among films), against a bar of 10% and 69% for predicting no change", "least_change_taken_as_resolved": "17%"}}}, "atoms_in_the_cell": {"K": 4, "La": 4, "O": 64, "Si": 28}, "density_g_per_cm3": 2.792, "youngs_modulus_gpa": 61.274, "mean_coordination": 4.611, "mean_bond_length_angstrom": 1.969, "formation_energy_ev_per_atom": -3.042, "static_dielectric_constant": 5.485, "refractive_index": 1.545, "tauc_gap_ev": 6.281, "bulk_modulus_gpa": 40.047, "shear_modulus_gpa": 24.608, "electronic_dielectric_constant": 2.359, "hse06_gap_between_levels_at_gamma_ev": 5.535, "failures": [], "structure_from_the_learned_potential": {"cubic_cell_side_angstrom": 11.494, "positions_angstrom": {"K": [[10.859, 11.312, 9.278], [7.14, 3.253, 4.92], [6.782, 7.644, 3.807], [6.143, 8.944, 8.109]], "La": [[8.245, 5.727, 8.641], [9.919, 8.115, 6.773], [6.543, 0.659, 9.543], [7.321, 4.829, 1.062]], "O": [[9.867, 10.05, 0.601], [3.98, 7.478, 4.474], [5.896, 0.474, 5.067], [0.977, 10.105, 1.128], [0.228, 5.962, 10.465], [7.754, 8.636, 0.252], [7.494, 1.001, 3.045], [10.115, 5.645, 7.113], [6.163, 6.889, 1.384], [8.203, 10.671, 5.057], [3.642, 5.433, 2.738], [0.359, 8.633, 10.617], [2.521, 9.768, 4.334], [3.777, 3.743, 9.731], [5.93, 4.009, 2.84], [2.88, 1.169, 0.398], [4.563, 11.456, 10.29], [2.493, 8.319, 6.481], [7.749, 3.548, 7.606], [4.045, 6.26, 10.474], [10.224, 10.55, 6.76], [1.631, 6.913, 3.626], [4.78, 4.329, 0.614], [1.13, 3.655, 9.575], [1.974, 10.717, 10.308], [11.022, 5.668, 2.88], [4.716, 9.657, 5.801], [10.337, 3.007, 7.052], [10.73, 10.681, 2.986], [7.872, 7.412, 7.12], [5.351, 0.051, 7.576], [8.314, 5.671, 3.099], [2.538, 5.914, 7.618], [2.567, 1.465, 9.243], [2.846, 8.487, 11.468], [9.51, 3.647, 2.222], [2.641, 3.376, 7.365], [0.722, 4.548, 6.023], [7.206, 2.448, 10.9], [9.021, 4.291, 10.605], [8.281, 10.492, 9.848], [0.057, 3.695, 0.55], [6.415, 10.392, 2.956], [9.145, 1.93, 9.179], [2.267, 4.809, 0.139], [11.131, 8.176, 2.199], [9.864, 4.256, 4.809], [8.501, 1.121, 6.806], [5.374, 8.442, 10.688], [5.3, 0.958, 1.456], [3.566, 2.794, 2.363], [3.058, 5.112, 5.212], [7.04, 6.365, 10.551], [3.385, 8.138, 8.894], [1.093, 0.546, 4.321], [11.247, 1.72, 2.395], [10.797, 7.57, 4.752], [9.703, 1.924, 0.221], [3.266, 0.266, 2.892], [3.381, 0.396, 5.601], [7.426, 11.225, 0.577], [0.779, 7.635, 8.34], [10.081, 0.968, 4.75], [9.876, 7.493, 9.25]], "Si": [[0.837, 4.537, 10.928], [7.055, 11.338, 4.156], [2.222, 4.722, 6.545], [3.069, 0.447, 10.426], [3.899, 7.849, 10.422], [4.48, 4.137, 2.246], [11.001, 9.71, 1.728], [3.428, 8.799, 5.252], [3.026, 6.207, 3.996], [8.768, 2.719, 10.597], [6.63, 0.177, 1.882], [2.551, 11.395, 4.285], [2.518, 3.051, 8.953], [2.31, 7.493, 7.846], [9.674, 4.896, 3.318], [4.822, 11.31, 6.117], [8.917, 2.479, 7.636], [11.37, 7.361, 9.718], [3.731, 4.78, 10.974], [10.538, 2.734, 1.351], [1.574, 9.469, 11.267], [9.362, 0.049, 5.902], [10.619, 4.417, 6.26], [6.554, 7.574, 0.004], [0.014, 7.13, 3.415], [3.737, 1.305, 1.765], [8.395, 10.054, 11.381], [11.15, 0.627, 3.59]]}}, "structure_relaxed_by_dft": {"cubic_cell_side_angstrom": 11.448, "positions_angstrom": {"K": [[10.851, 11.265, 9.228], [7.063, 3.213, 4.933], [6.772, 7.63, 3.836], [6.083, 8.937, 8.076]], "La": [[8.164, 5.717, 8.611], [9.862, 8.086, 6.741], [6.531, 0.648, 9.514], [7.31, 4.822, 1.081]], "O": [[9.85, 10.044, 0.587], [3.992, 7.462, 4.445], [5.88, 0.51, 5.017], [0.989, 10.059, 1.172], [0.212, 5.917, 10.401], [7.753, 8.604, 0.3], [7.485, 0.997, 2.994], [10.056, 5.622, 7.122], [6.119, 6.88, 1.425], [8.153, 10.614, 5.017], [3.637, 5.435, 2.697], [0.353, 8.565, 10.627], [2.519, 9.735, 4.304], [3.787, 3.706, 9.672], [5.912, 3.982, 2.841], [2.859, 1.183, 0.356], [4.549, 11.351, 10.244], [2.509, 8.3, 6.459], [7.706, 3.537, 7.583], [4.059, 6.233, 10.405], [10.172, 10.506, 6.732], [1.633, 6.918, 3.601], [4.785, 4.304, 0.598], [1.137, 3.612, 9.518], [1.955, 10.643, 10.275], [11.002, 5.613, 2.885], [4.727, 9.647, 5.76], [10.302, 2.979, 7.054], [10.655, 10.616, 3.007], [7.801, 7.386, 7.079], [5.342, 0.099, 7.538], [8.297, 5.666, 3.1], [2.537, 5.9, 7.598], [2.575, 1.421, 9.159], [2.846, 8.431, 0.026], [9.468, 3.612, 2.226], [2.662, 3.356, 7.304], [0.715, 4.546, 6.009], [7.164, 2.446, 10.885], [9.012, 4.266, 10.561], [8.26, 10.422, 9.779], [0.068, 3.656, 0.548], [6.36, 10.355, 2.909], [9.078, 1.893, 9.15], [2.268, 4.788, 0.112], [11.05, 8.123, 2.178], [9.809, 4.222, 4.816], [8.432, 1.113, 6.772], [5.37, 8.432, 10.675], [5.272, 0.986, 1.423], [3.527, 2.803, 2.34], [3.055, 5.109, 5.178], [7.018, 6.35, 10.545], [3.367, 8.133, 8.884], [1.074, 0.538, 4.326], [11.213, 1.688, 2.381], [10.742, 7.528, 4.733], [9.658, 1.889, 0.223], [3.238, 0.274, 2.856], [3.37, 0.423, 5.569], [7.398, 11.187, 0.538], [0.768, 7.626, 8.316], [10.013, 0.981, 4.734], [9.803, 7.482, 9.226]], "Si": [[0.832, 4.499, 10.868], [7.02, 11.297, 4.104], [2.224, 4.714, 6.512], [3.059, 0.414, 10.362], [3.899, 7.826, 10.405], [4.467, 4.126, 2.23], [10.951, 9.668, 1.734], [3.437, 8.781, 5.222], [3.027, 6.205, 3.958], [8.726, 2.698, 10.564], [6.594, 0.188, 1.835], [2.541, 11.362, 4.258], [2.525, 3.012, 8.889], [2.305, 7.483, 7.825], [9.641, 4.86, 3.323], [4.814, 11.301, 6.079], [8.869, 2.457, 7.61], [11.304, 7.33, 9.688], [3.735, 4.755, 10.91], [10.498, 2.701, 1.348], [1.57, 9.411, 11.262], [9.298, 0.045, 5.871], [10.57, 4.395, 6.26], [6.535, 7.562, 0.052], [0.014, 7.092, 3.395], [3.705, 1.317, 1.732], [8.38, 10.012, 11.322], [11.092, 0.615, 3.589]]}}, "run_times": ["melt and quench on the learned potential PET-MAD-S 1.6 (with VASP's single points, to correct its pressure), 6 runs (97 to 101 atoms): 6,607 to 11,699 s each on 4 vCPUs (AMD EPYC).", "r²SCAN+rVV10 relaxation in VASP, 6 runs (97 to 101 atoms): 301 to 1,239 s each on 16 vCPUs (AMD EPYC, Intel Xeon).", "r²SCAN response to a field in VASP, 4 runs (97 to 101 atoms): 1,589 to 2,912 s each on 16 vCPUs (AMD EPYC, Intel Xeon).", "r²SCAN+rVV10 force constants in VASP, 4 runs (97 to 101 atoms): 558 to 1,095 s each on 16 vCPUs (AMD EPYC, Intel Xeon).", "r²SCAN+rVV10 elastic constants in VASP, 6 runs (97 to 101 atoms): 804 to 1,981 s each on 16 vCPUs (AMD EPYC, Intel Xeon).", "HSE06 levels in VASP, 4 runs (97 to 101 atoms): 173 to 365 s each on 16 vCPUs (AMD EPYC, Intel Xeon).", "r²SCAN optical spectrum in VASP, 4 runs (97 to 101 atoms): 508 to 1,165 s each on 16 vCPUs (AMD EPYC, Intel Xeon).", "r²SCAN response to a field in VASP (again, by damped steps, as the Born charges had missed their sum rule) (97 atoms): 3,077 s on 16 vCPUs (AMD EPYC)."]}